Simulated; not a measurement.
{"formula": "SrCO3", "space_group": "Pnma", "property": "the elastic constants, and the bulk, shear and Young's moduli", "method": {"name": "small strains, starting from the crystal as relaxed in vdW-DF-cx", "program": "VASP 6.6.1", "run_in": "vdW-DF-cx", "as_run": ["VASP strained the relaxed crystal, in vdW-DF-cx."], "by_quantity": ["bulk modulus: vdW-DF-cx, Hill's mean"], "in_general": "The cell is strained slightly along each independent direction, its atoms are relaxed, and the elastic constants are read from the stresses, in the ground state's own method and magnetic order. The moduli are Hill's means for a dense polycrystal at 0 K. They say how a perfect crystal gives at first, and nothing of when it yields or breaks. Our DFT code, VASP or ABINIT gives the forces and stresses, and our own scripts fit the constants to them. Outside our DFT code they also relax the atoms, and they correct VASP's stress for its cutoff."}, "notes": ["VASP strained the relaxed crystal, in vdW-DF-cx."], "structure": {"cell": {"a": 5.945, "b": 5.118, "c": 8.404}, "sites": [["Sr", "4c", 0.243, 0.25, 0.0836], ["C", "4c", 0.0892, 0.25, 0.7407], ["O", "4c", 0.0998, 0.25, 0.5869], ["O", "8d", 0.0897, 0.0308, 0.8184]], "relaxed_in": "vdW-DF-cx", "starting_structure": "a measured one from the Crystallography Open Database"}, "values": {"bulk_modulus_in_GPa": 63, "shear_modulus_in_GPa": 32, "Young's_modulus_in_GPa": 82}, "notes_on_the_results": {"notes": ["Elastic constants in GPa (atoms relaxed under strains of about 1%, x along a and y in the plane of a and b): C₁₁ = 72.3, C₁₂ = 32.2, C₁₃ = 44.1, C₂₂ = 154, C₂₃ = 56.2, C₃₃ = 106, C₄₄ = 38.5, C₅₅ = 35.0, C₆₆ = 26.8.", "A polycrystal, by Hill's mean: bulk modulus 62.8 GPa, shear modulus 32.0 GPa, Young's modulus 82.1 GPa, Poisson's ratio 0.28."]}, "run_times": {"this_calculation": ["The learned potential PET-OMat, finite-difference Hessian to precondition DFT's relaxation, 7 runs (20 atoms): 11 to 15 s each on 4 vCPUs (Intel Xeon), summing to 90 s.", "VASP, vdW-DF-cx relaxation in a fixed cell for the elastic constants, 7 runs (20 atoms, 72 k-points): from 84 s (1 step) to 14 min (3 steps) on 32 vCPUs, summing to 32 min.", "Together these used 17 vCPU-hours."]}}